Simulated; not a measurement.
{"formula": "Gd2Cu2Cd", "space_group": "P4/mbm", "property": "surface energy and work function", "of": {"face": "(1 0 0)", "termination": "Gd, with Cu at 0.41 Å beneath it as cut"}, "method": {"name": "r²SCAN on a slab", "program": "dft", "known_error": "In our r²SCAN tests on four faces of Fe and Ni, work functions were 0.25 to 1.0 eV too low, and Fe's mean surface energy matched measurement; other magnets' are untested."}, "notes": ["The slab was started in the crystal's magnetic order, and no other was tried at the face.", "The surface stress is rough: in our test on one face of a metal, it went from 0.8 to 1.9 N/m with the mesh and the thickness.", "The moments are sizes, for each element's outermost atoms, however deep those lie. Each is within a sphere whose radius is about 0.4 of its atom's shortest bond, so a change in that bond at the face changes the value by that alone.", "The cut breaks 14.0 Gd–Cd (3.37 Å), 14.0 Gd–Cu (2.90 Å) and 7.0 Cu–Cd (3.00 Å) bonds per nm², for the two new faces together.", "The slab is bare and stoichiometric. A learned potential (PET-OMat, with Tb for Gd) chose its cut and starting positions, from which r²SCAN relaxed it. A reconstruction may have been missed, and no other thickness was tried.", "The remaining notes are on the crystal's structure and ground state.", "r²SCAN can choose the wrong magnetic order in a metal."], "structure": {"cell": {"a": 7.525, "c": 3.798}, "sites": [["Gd", "4g", 0.1742, 0.6742, 0], ["Cu", "4h", 0.3807, 0.8807, 0.5], ["Cd", "2b", 0, 0, 0.5]], "relaxed_in": "r²SCAN", "starting_structure": "a calculated one from the Open Quantum Materials Database", "slab": {"atoms": 20, "thickness_A": 15.0, "surface_cell": {"a": 3.8, "b": 7.52, "gamma": 90.0}}}, "values": {"surface_energy_J_per_m2": 1.27, "work_function_eV": 3.19, "tensile_surface_stress_averaged_over_directions_N_per_m": 1.0, "outer_atoms_move_out_from_slab_middle_A": {"Gd": -0.12}, "moment_within_spheres_of_topmost_atoms_μB": {"Gd": 7.22}, "their_moment_within_spheres_in_the_crystal_μB": {"Gd": 7.18}}, "ground_state": {"method": "r²SCAN", "program": "dft", "energy_above_hull_meV_per_atom": 11, "magnetic_order": "ferromagnetic"}, "notes_on_the_results": {"notes": ["Another cut of this face gives 1.3 J/m².", "The remaining notes are on the crystal's structure and ground state.", "The crystal lies 11 meV per atom above another structure of this formula, one built by analogy with a form of Nd₂Cu₂Cd, in space group Cmmm."]}, "run_times": {"this_property": ["The learned potential PET-OMat, first guess at the structure, which DFT may not use (10 atoms): 9 s on 4 vCPUs (AMD EPYC).", "The learned potential PET-OMat, screening and relaxations of candidate slabs, 3 runs (at most 96 atoms): from 34 s (1 face) to 4.0 min (11 faces) on 16 vCPUs (AMD EPYC), summing to 5.2 min.", "r²SCAN relaxation in a fixed cell, 5 runs (spin-polarised, cell with vacuum): from 60 s (20 atoms, 50 k-points, 4 steps) to 3.9 min (40 atoms, 30 k-points, 5 steps) on 16 vCPUs, summing to 11 min.", "r²SCAN single point, 9 runs (spin-polarised): from 64 s (10 atoms, 1,080 k-points) to 4.4 min (20 atoms, 90 k-points, cell with vacuum) on 16 vCPUs, summing to 21 min.", "Together these used 10 vCPU-hours.", "These runs were for 5 cuts of its faces together."]}}